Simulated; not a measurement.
{"material": "Al(111) on HfSiO₄(100) (zircon structure)", "family": "metal films on ceramics with which they would react", "design": {"metal": "Al(111)", "substrate": "HfSiO4(100)"}, "interface": "Al(111) on HfSiO₄(100) (zircon structure)", "metal_structure": "fcc", "model": "A clean film on a clean face, at 0 K. It is strained to a common cell with at least six of its atoms to a layer, and never to a smaller one or a multiple of that, even where the two lattices match, so it usually meets the face at many different sites. The work of adhesion is the work to part them, or twice the metal's surface energy if that is less. The contact angle follows from it by the Young–Dupré equation.", "method": "r²SCAN+rVV10 with PAW at 450 eV, in the DFT code. The learned potential PET-MAD searched for the face's reconstruction and the film's placing, and DFT relaxed the lowest that it found, with the ceramic's lower half held and the film's outer layers rigid. There is no dipole correction. Each material's crystal and surface energy, and an insulator's band edges, were calculated once beforehand, and aren't among this design's timed runs.", "check_against_measurements": {"summary": "This method failed its check. On 45 pairs that would react, changes in the work of adhesion were 1.3 J/m² from those of liquid drops, mostly read at second hand, where 0.45 was allowed and predicting none gives 0.94. Under half of the large changes had the right sign. The drops' works were divided by 0.78, for temperature. A real drop lies on the products of its reaction, while this film lies on the unreacted crystal. The angle was not scored, and the height and any barrier are unchecked.", "properties": {}}, "known_limit": "The work to part is the strained film's, while the metal's surface energy is the unstrained one. The contact angle, the cap on the work of adhesion and any interface energy therefore mix the two, and may be biased where the strain changes the film's area by over 5%, as it does in this cell. The size of that bias wasn't calculated.", "work_of_adhesion_J_per_m2": 0.85, "work_to_part_J_per_m2": 0.85, "work_to_part_before_sides_relax_J_per_m2": 1.39, "work_to_part_by_PET_MAD_J_per_m2": 0.57, "given_back_as_sides_relax_J_per_m2": {"film": 0.14, "ceramic": 0.4}, "contact_angle_degrees": 100, "metal_surface_energy_J_per_m2": 1.03, "ceramic_surface_energy_mean_of_both_faces_J_per_m2": 1.37, "first_layer_above_highest_ceramic_atom_angstrom": 1.95, "first_layer_to_nearest_ceramic_atom": {"Al–O": {"least_angstrom": 1.89, "mean_angstrom": 2.74, "film_atoms": 16, "film_atoms_near_the_least": 6, "near_means_within_angstrom": 0.35}, "Al–Hf": {"least_angstrom": 3.28, "mean_angstrom": 3.58, "film_atoms": 16, "film_atoms_near_the_least": 6, "near_means_within_angstrom": 0.35}, "Al–Si": {"least_angstrom": 3.23, "mean_angstrom": 3.58, "film_atoms": 16, "film_atoms_near_the_least": 8, "near_means_within_angstrom": 0.35}}, "in_the_top_angstrom_of_a_cell_of_the_bare_face": "2 O", "area_angstrom2": 117.5, "film_principal_strains": [0.0571, 0.008], "angle_as_laid_between_film_shortest_in_plane_bond_and_face_shortest_repeat_degrees": 0.0, "k_mesh": [4, 2, 1], "electron_barrier_with_HSE06_edges_eV": 2.07, "ceramic_HSE06_gap_on_its_mesh_eV": 7.3, "barrier_range_over_the_middle_atoms_eV": 0.36, "barrier_definition": "The bulk's HSE06 conduction edge, lined up on the electrostatic potential at the slab's middle atoms, less the slab's r²SCAN+rVV10 Fermi level. The range is the span of those atoms' line-ups. That span is between single sites of a thin, relaxed slab, and isn't the mean's error. In 173 test designs the innermost atoms alone moved the mean by at most about 0.25 eV.", "bulk_HSE06_and_r2SCAN_edges_seconds_on_16_CPUs": 36, "structure_relaxed_by_PET_MAD": {"cell_angstrom": [[5.964, 0.0, 0.0], [0.0, 19.7, 0.0], [0.0, 0.0, 28.898]], "elements": ["O", "O", "O", "O", "O", "O", "Hf", "Hf", "Hf", "Si", "Si", "Si", "O", "O", "O", "O", "O", "O", "Hf", "Hf", "Hf", "Si", "Si", "Si", "O", "O", "O", "O", "O", "O", "O", "O", "O", "O", "O", "O", "O", "O", "O", "O", "O", "O", "Hf", "Hf", "Hf", "Si", "Si", "Si", "O", "O", "O", "O", "O", "O", "Hf", "Hf", "Hf", "Si", "Si", "Si", "O", "O", "O", "O", "O", "O", "O", "O", "O", "O", "O", "O", "O", "O", "O", "O", "O", "O", "Hf", "Hf", "Hf", "O", "O", "O", "Si", "Si", "Si", "O", "O", "O", "Hf", "Hf", "Hf", "Si", "Si", "Si", "O", "O", "O", "O", "O", "O", "O", "O", "O", "O", "O", "O", "Al", "Al", "Al", "Al", "Al", "Al", "Al", "Al", "Al", "Al", "Al", "Al", "Al", "Al", "Al", "Al", "Al", "Al", "Al", "Al", "Al", "Al", "Al", "Al", "Al", "Al", "Al", "Al", "Al", "Al", "Al", "Al", "Al", "Al", "Al", "Al", "Al", "Al", "Al", "Al", "Al", "Al", "Al", "Al", "Al", "Al", "Al", "Al", "Al", "Al", "Al", "Al", "Al", "Al", "Al", "Al", "Al", "Al", "Al", "Al", "Al", "Al", "Al", "Al"], "positions_angstrom": [[2.48, 1.641, 5.5], [2.48, 8.208, 5.5], [2.48, 14.775, 5.5], [3.483, 4.925, 5.5], [3.483, 11.491, 5.5], [3.483, 18.058, 5.5], [5.156, 4.925, 6.723], [5.156, 11.491, 6.723], [5.156, 18.058, 6.723], [3.689, 1.642, 6.557], [3.689, 8.208, 6.557], [3.689, 14.775, 6.557], [4.838, 2.825, 6.553], [4.838, 9.391, 6.553], [4.838, 15.958, 6.553], [4.838, 0.458, 6.553], [4.838, 7.025, 6.553], [4.838, 13.592, 6.553], [0.808, 1.642, 6.723], [0.808, 8.208, 6.723], [0.808, 14.775, 6.723], [2.274, 4.925, 6.557], [2.274, 11.491, 6.557], [2.274, 18.058, 6.557], [1.126, 6.108, 6.553], [1.126, 12.674, 6.553], [1.126, 19.241, 6.553], [1.126, 3.742, 6.553], [1.126, 10.308, 6.553], [1.126, 16.875, 6.553], [2.705, 1.642, 7.901], [2.705, 8.208, 7.901], [2.705, 14.775, 7.901], [3.259, 4.925, 7.901], [3.259, 11.492, 7.901], [3.259, 18.058, 7.901], [5.618, 4.925, 8.747], [5.618, 11.492, 8.747], [5.618, 18.058, 8.747], [0.346, 1.642, 8.747], [0.346, 8.208, 8.747], [0.346, 14.775, 8.747], [2.237, 1.642, 9.956], [2.237, 8.208, 9.956], [2.237, 14.775, 9.956], [0.746, 4.925, 9.956], [0.746, 11.492, 9.956], [0.746, 18.058, 9.956], [1.82, 6.139, 9.956], [1.82, 12.706, 9.956], [1.82, 19.272, 9.956], [1.82, 3.711, 9.956], [1.82, 10.277, 9.956], [1.82, 16.844, 9.956], [3.728, 4.925, 9.956], [3.728, 11.492, 9.956], [3.728, 18.058, 9.956], [5.219, 1.642, 9.956], [5.219, 8.208, 9.956], [5.219, 14.775, 9.956], [4.144, 2.856, 9.956], [4.144, 9.423, 9.956], [4.144, 15.989, 9.956], [4.144, 0.427, 9.956], [4.144, 6.994, 9.956], [4.144, 13.56, 9.956], [5.646, 4.943, 11.206], [5.658, 11.492, 11.191], [5.646, 18.044, 11.208], [0.306, 1.641, 11.191], [0.318, 8.194, 11.208], [0.318, 14.793, 11.207], [2.617, 1.638, 12.051], [2.673, 8.169, 12.08], [2.668, 14.812, 12.082], [3.296, 4.967, 12.083], [3.347, 11.492, 12.051], [3.291, 18.022, 12.081], [5.192, 4.917, 13.23], [5.292, 11.492, 13.19], [5.184, 18.069, 13.237], [4.762, 2.84, 13.28], [4.871, 9.416, 13.242], [4.804, 15.987, 13.393], [3.654, 1.644, 13.295], [3.755, 8.232, 13.296], [3.749, 14.748, 13.299], [4.76, 0.447, 13.289], [4.815, 6.998, 13.391], [4.872, 13.571, 13.236], [0.674, 1.643, 13.19], [0.781, 8.22, 13.236], [0.774, 14.767, 13.231], [2.218, 4.899, 13.302], [2.311, 11.494, 13.296], [2.211, 18.083, 13.3], [1.162, 6.136, 13.397], [1.202, 12.689, 13.284], [1.094, 19.266, 13.246], [1.095, 3.721, 13.235], [1.206, 10.297, 13.288], [1.153, 16.847, 13.392], [2.477, 1.656, 14.44], [2.661, 8.387, 14.489], [2.653, 14.595, 14.493], [3.32, 4.744, 14.491], [3.49, 11.506, 14.439], [3.31, 18.237, 14.49], [6.146, 4.183, 16.542], [5.084, 21.382, 16.504], [5.827, 8.966, 16.503], [4.515, 6.624, 16.795], [9.157, 4.287, 16.314], [8.089, 21.337, 16.281], [5.795, 14.035, 16.542], [3.818, 11.484, 16.286], [8.762, 8.854, 16.307], [7.381, 6.572, 16.798], [6.111, 18.832, 16.507], [4.562, 16.432, 16.797], [8.762, 14.153, 16.317], [6.833, 11.521, 16.507], [9.133, 18.708, 16.307], [7.414, 16.479, 16.793], [7.517, 4.921, 18.892], [6.053, 22.22, 18.85], [7.371, 9.911, 18.763], [5.936, 7.469, 18.923], [4.482, 4.918, 18.868], [9.015, 22.201, 18.766], [7.453, 14.77, 18.866], [5.884, 12.376, 18.853], [4.369, 9.932, 18.737], [8.917, 7.483, 18.899], [7.566, 19.779, 18.746], [6.0, 17.322, 18.925], [4.416, 14.776, 18.89], [8.882, 12.354, 18.77], [4.562, 19.763, 18.761], [8.984, 17.334, 18.897], [8.949, 5.761, 21.095], [7.458, 3.299, 21.095], [8.949, 10.686, 21.095], [7.458, 8.224, 21.095], [5.967, 5.761, 21.095], [4.476, 3.299, 21.095], [8.949, 15.611, 21.095], [7.458, 13.149, 21.095], [5.967, 10.686, 21.095], [4.476, 8.224, 21.095], [8.949, 20.536, 21.095], [7.458, 18.074, 21.095], [5.967, 15.611, 21.095], [4.476, 13.149, 21.095], [5.967, 20.536, 21.095], [4.476, 18.074, 21.095], [5.967, 4.12, 23.398], [4.476, 21.357, 23.398], [5.967, 9.045, 23.398], [4.476, 6.582, 23.398], [8.949, 4.12, 23.398], [7.458, 21.357, 23.398], [5.967, 13.97, 23.398], [4.476, 11.507, 23.398], [8.949, 9.045, 23.398], [7.458, 6.582, 23.398], [5.967, 18.894, 23.398], [4.476, 16.432, 23.398], [8.949, 13.97, 23.398], [7.458, 11.507, 23.398], [8.949, 18.894, 23.398], [7.458, 16.432, 23.398]]}, "structure_relaxed_by_DFT": {"cell_angstrom": [[5.964, 0.0, 0.0], [0.0, 19.7, 0.0], [0.0, 0.0, 28.898]], "elements": ["O", "O", "O", "O", "O", "O", "Hf", "Hf", "Hf", "Si", "Si", "Si", "O", "O", "O", "O", "O", "O", "Hf", "Hf", "Hf", "Si", "Si", "Si", "O", "O", "O", "O", "O", "O", "O", "O", "O", "O", "O", "O", "O", "O", "O", "O", "O", "O", "Hf", "Hf", "Hf", "Si", "Si", "Si", "O", "O", "O", "O", "O", "O", "Hf", "Hf", "Hf", "Si", "Si", "Si", "O", "O", "O", "O", "O", "O", "O", "O", "O", "O", "O", "O", "O", "O", "O", "O", "O", "O", "Hf", "Hf", "Hf", "O", "O", "O", "Si", "Si", "Si", "O", "O", "O", "Hf", "Hf", "Hf", "Si", "Si", "Si", "O", "O", "O", "O", "O", "O", "O", "O", "O", "O", "O", "O", "Al", "Al", "Al", "Al", "Al", "Al", "Al", "Al", "Al", "Al", "Al", "Al", "Al", "Al", "Al", "Al", "Al", "Al", "Al", "Al", "Al", "Al", "Al", "Al", "Al", "Al", "Al", "Al", "Al", "Al", "Al", "Al", "Al", "Al", "Al", "Al", "Al", "Al", "Al", "Al", "Al", "Al", "Al", "Al", "Al", "Al", "Al", "Al", "Al", "Al", "Al", "Al", "Al", "Al", "Al", "Al", "Al", "Al", "Al", "Al", "Al", "Al", "Al", "Al"], "positions_angstrom": [[2.48, 1.641, 5.5], [2.48, 8.208, 5.5], [2.48, 14.775, 5.5], [3.483, 4.925, 5.5], [3.483, 11.491, 5.5], [3.483, 18.058, 5.5], [5.156, 4.925, 6.723], [5.156, 11.491, 6.723], [5.156, 18.058, 6.723], [3.689, 1.642, 6.557], [3.689, 8.208, 6.557], [3.689, 14.775, 6.557], [4.838, 2.825, 6.553], [4.838, 9.391, 6.553], [4.838, 15.958, 6.553], [4.838, 0.458, 6.553], [4.838, 7.025, 6.553], [4.838, 13.592, 6.553], [0.808, 1.642, 6.723], [0.808, 8.208, 6.723], [0.808, 14.775, 6.723], [2.274, 4.925, 6.557], [2.274, 11.491, 6.557], [2.274, 18.058, 6.557], [1.126, 6.108, 6.553], [1.126, 12.674, 6.553], [1.126, 19.241, 6.553], [1.126, 3.742, 6.553], [1.126, 10.308, 6.553], [1.126, 16.875, 6.553], [2.705, 1.642, 7.901], [2.705, 8.208, 7.901], [2.705, 14.775, 7.901], [3.259, 4.925, 7.901], [3.259, 11.492, 7.901], [3.259, 18.058, 7.901], [5.618, 4.925, 8.747], [5.618, 11.492, 8.747], [5.618, 18.058, 8.747], [0.346, 1.642, 8.747], [0.346, 8.208, 8.747], [0.346, 14.775, 8.747], [2.237, 1.642, 9.956], [2.237, 8.208, 9.956], [2.237, 14.775, 9.956], [0.746, 4.925, 9.956], [0.746, 11.492, 9.956], [0.746, 18.058, 9.956], [1.82, 6.139, 9.956], [1.82, 12.706, 9.956], [1.82, 19.272, 9.956], [1.82, 3.711, 9.956], [1.82, 10.277, 9.956], [1.82, 16.844, 9.956], [3.728, 4.925, 9.956], [3.728, 11.492, 9.956], [3.728, 18.058, 9.956], [5.219, 1.642, 9.956], [5.219, 8.208, 9.956], [5.219, 14.775, 9.956], [4.144, 2.856, 9.956], [4.144, 9.423, 9.956], [4.144, 15.989, 9.956], [4.144, 0.427, 9.956], [4.144, 6.994, 9.956], [4.144, 13.56, 9.956], [5.629, 4.941, 11.175], [5.641, 11.494, 11.158], [5.627, 18.044, 11.172], [0.323, 1.645, 11.158], [0.338, 8.194, 11.172], [0.336, 14.791, 11.175], [2.612, 1.649, 12.006], [2.673, 8.173, 12.031], [2.668, 14.816, 12.036], [3.297, 4.965, 12.036], [3.352, 11.498, 12.006], [3.292, 18.023, 12.031], [5.186, 4.917, 13.258], [5.31, 11.496, 13.187], [5.178, 18.079, 13.259], [4.745, 2.845, 13.21], [4.876, 9.429, 13.127], [4.794, 15.998, 13.329], [3.64, 1.648, 13.257], [3.766, 8.248, 13.235], [3.756, 14.748, 13.244], [4.741, 0.45, 13.207], [4.802, 6.998, 13.327], [4.87, 13.568, 13.141], [0.655, 1.647, 13.188], [0.787, 8.229, 13.259], [0.779, 14.766, 13.258], [2.209, 4.898, 13.244], [2.325, 11.498, 13.257], [2.199, 18.098, 13.235], [1.171, 6.148, 13.329], [1.22, 12.695, 13.21], [1.089, 19.279, 13.126], [1.095, 3.718, 13.143], [1.224, 10.3, 13.207], [1.162, 16.848, 13.327], [2.456, 1.646, 14.398], [2.688, 8.427, 14.438], [2.675, 14.582, 14.449], [3.29, 4.732, 14.448], [3.509, 11.496, 14.398], [3.276, 18.278, 14.438], [6.118, 4.166, 16.349], [4.924, 21.384, 16.439], [5.839, 9.003, 16.317], [4.534, 6.625, 16.626], [9.071, 4.28, 16.285], [7.89, 21.38, 16.233], [5.812, 14.016, 16.349], [4.042, 11.529, 16.233], [8.818, 8.885, 16.269], [7.362, 6.596, 16.639], [6.092, 18.852, 16.315], [4.568, 16.447, 16.64], [8.823, 14.128, 16.284], [7.009, 11.534, 16.439], [9.076, 18.736, 16.269], [7.399, 16.474, 16.628], [7.515, 4.93, 18.721], [6.093, 22.203, 18.685], [7.405, 9.881, 18.615], [5.928, 7.456, 18.764], [4.465, 4.924, 18.687], [9.043, 22.195, 18.613], [7.468, 14.774, 18.687], [5.84, 12.353, 18.685], [4.365, 9.907, 18.593], [8.924, 7.458, 18.735], [7.567, 19.756, 18.593], [6.004, 17.306, 18.764], [4.418, 14.78, 18.722], [8.853, 12.345, 18.612], [4.528, 19.732, 18.614], [8.974, 17.308, 18.735], [8.949, 5.748, 20.921], [7.458, 3.285, 20.921], [8.949, 10.673, 20.921], [7.458, 8.21, 20.921], [5.967, 5.748, 20.921], [4.476, 3.285, 20.921], [8.949, 15.598, 20.921], [7.458, 13.135, 20.921], [5.967, 10.673, 20.921], [4.476, 8.21, 20.921], [8.949, 20.522, 20.921], [7.458, 18.06, 20.921], [5.967, 15.598, 20.921], [4.476, 13.135, 20.921], [5.967, 20.522, 20.921], [4.476, 18.06, 20.921], [5.967, 4.106, 23.224], [4.476, 21.343, 23.224], [5.967, 9.031, 23.224], [4.476, 6.568, 23.224], [8.949, 4.106, 23.224], [7.458, 21.343, 23.224], [5.967, 13.956, 23.224], [4.476, 11.493, 23.224], [8.949, 9.031, 23.224], [7.458, 6.568, 23.224], [5.967, 18.881, 23.224], [4.476, 16.418, 23.224], [8.949, 13.956, 23.224], [7.458, 11.493, 23.224], [8.949, 18.881, 23.224], [7.458, 16.418, 23.224]]}, "notes_on_the_results": {"warnings": ["By PET-MAD's energies of known phases, these two would react, by 0.34 eV an atom. This is their contact before any new phase has grown."]}, "run_times": ["search of a film's placings with PET-MAD (172 atoms): 154 s on 16 vCPUs (AMD EPYC).", "r²SCAN+rVV10 relaxation of a slab, 5 runs (64 to 172 atoms): 76 to 478 s each on 16 vCPUs (AMD EPYC, Intel Xeon).", "r²SCAN+rVV10 levels of a slab (172 atoms): 93 s on 16 vCPUs (AMD EPYC)."]}